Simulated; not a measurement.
{"formula": "MgTi2Ir2", "space_group": "P4/mbm", "property": "Bader charges", "method": {"name": "r²SCAN, with Bader's analysis of the density", "program": "our DFT code", "known_error": "In our tests on over 100 crystals, our DFT code's and VASP's mean charges of an element differed by 0.01 e in the median, and by about 0.3 e at most, in perchlorates, where our DFT code's match a calculation with all the electrons."}, "notes": ["A Bader charge is not an oxidation state: in a salt it's usually smaller, and in an alloy it also counts how the atoms share the space.", "Our own script averages the atoms' charges, and gives any maximum of the density on a bond between two like atoms of a non-metal or metalloid to those atoms.", "Electrons between the atoms, as in an electride, count as an atom's unless the density has a maximum there.", "The values leave out spin–orbit coupling."], "values": {"mean_charges_e": {"Mg": 1.48, "Ti": 1.49, "Ir": -2.23}, "mean_basin_volumes_Å3": {"Mg": 7.0, "Ti": 9.7, "Ir": 27.6}}, "structure": {"cell": {"a": 7.458, "c": 2.939}, "sites": [["Mg", "2a", 0, 0, 0], ["Ti", "4h", 0.1532, 0.6532, 0.5], ["Ir", "4g", 0.3579, 0.8579, 0]], "relaxed_in": "r²SCAN", "starting_structure": "a calculated one from the Alexandria database"}, "ground_state": {"method": "r²SCAN", "program": "our DFT code", "energy_above_hull_meV_per_atom": 32, "magnetic_order": "none"}, "run_times": {"this_property": ["Our DFT code, r²SCAN single point with Bader charges (10 atoms, 550 k-points): 28 s on 4 vCPUs (AMD EPYC)."]}}